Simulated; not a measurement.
{"formula": "Ni2SbSe2", "space_group": "P6_3/mmc", "property": "relaxed structure and formation energy", "method": {"name": "r²SCAN+rVV10", "program": "dft", "known_error": "On layered crystals in our tests, it missed measured formation enthalpies by 0.08 eV per atom and volumes by 1.9% on average. Its competing phases and elements may have used any of our builds. Put on one zero, their energies agreed within 0.13 meV per atom in nine of ten, but about one magnetic run in fifty ended in another state."}, "notes": ["A learned potential took the relaxation's first steps, and DFT finished it. No distortion of lower symmetry was looked for, except any that an order of spins or orbitals brings, so the crystal may be unstable against one.", "The values with spin–orbit coupling rest on a further run, with no atom moved. All the others leave it out.", "The hull is built from a list of measured and predicted phases of these elements, in the same method. Most of those were relaxed by a learned potential and then loosely by DFT, which in a few left the potential's cell as it was.", "In our tests the cohesive energies of 22 transition metals missed by 0.4 eV per atom on average, and a compound carries its elements' errors in proportion.", "The states at the Fermi level are averaged over about 0.1 eV.", "The formation energy is relative to ferromagnetic fcc Ni, rhombohedral Sb and trigonal Se.", "Our list of phases has no other structure of this formula, so none was compared."], "values": {"formation_energy_eV_per_atom": -0.318, "energy_above_hull_meV_per_atom": 29, "cohesive_energy_eV_per_atom": 3.92, "band_gap_eV": 0.0, "states_at_fermi_level_per_eV_per_atom": 0.4, "unenhanced_sommerfeld_coefficient_mJ_per_K2_per_mol_of_atoms": 0.94, "density_g_per_cm3": 7.31, "volume_Å3_per_atom": 18.05, "magnetic_order": "none", "formation_energy_with_spin_orbit_eV_per_atom": -0.316, "band_gap_with_spin_orbit_eV": 0.0, "states_at_fermi_level_with_spin_orbit_per_eV_per_atom": 0.38, "dimensions_of_bonding": 2, "is_polar": false, "nearest_neighbours_Å": {"Ni–Se": 2.4, "Ni–Sb": 2.55}, "neighbours": {"Ni": "3 Se at 2.40 Å, 3 Sb at 2.55 Å and 1 Ni at 2.72 Å", "Sb": "6 Ni at 2.55 Å [distorted trigonal prism]", "Se": "3 Ni at 2.40 Å"}, "shortest_distances_of_other_pairs_Å": {"Sb–Sb": 3.73}, "lowest_mixture_of_other_formulas": [{"formula": "Ni3Se4", "space_group": "Fd-3m", "share_of_atoms": 0.467, "formation_energy_eV_per_atom": -0.378, "structure_is_from": "the Materials Project"}, {"formula": "NiSbSe", "space_group": "P2_13", "share_of_atoms": 0.4, "formation_energy_eV_per_atom": -0.334, "structure_is_from": "the Materials Project"}, {"formula": "NiSb", "space_group": "P6_3/mmc", "share_of_atoms": 0.133, "formation_energy_eV_per_atom": -0.273, "structure_is_from": "the Materials Project"}], "energy_above_that_mixture_meV_per_atom": 29}, "structure": {"cell": {"a": 3.734, "c": 14.951}, "sites": [["Ni", "4e", 0, 0, 0.1591], ["Sb", "2c", "1/3", "2/3", 0.25], ["Se", "4f", "1/3", "2/3", 0.5884]], "relaxed_in": "r²SCAN+rVV10", "before_relaxation": {"source": "a calculated one from the Alexandria database", "space_group": "P6_3/mmc", "cell": {"a": 3.786, "c": 15.275}, "sites": [["Ni", "4e", 0, 0, 0.1598], ["Sb", "2c", "1/3", "2/3", 0.25], ["Se", "4f", "1/3", "2/3", 0.5916]]}}, "notes_on_the_results": {"notes": ["Through its 3 Se, Ni shares corners with 6 Ni (Ni–Se–Ni 102°). That count leaves out Sb.", "The strongest bonds, judged by their lengths, form layers, and the shortest contact between those is Se–Se at 3.41 Å.", "The relaxed crystal is itself among the listed phases, one built by analogy with a form of Ni₂SbTe₂.", "No lower state came from starting with parallel spins."]}, "run_times": {"relaxation_and_ground_state": ["The learned potential PET-OMat, first guess at the structure, which DFT may not use (10 atoms): 9 s on 4 vCPUs (AMD EPYC).", "r²SCAN+rVV10 single point, 4 runs (10 atoms): from 9 s to 17 s (both of those: 300 k-points, spin-polarised, light settings) on 4 vCPUs (AMD EPYC), summing to 52 s.", "r²SCAN+rVV10 relaxation, 2 runs (10 atoms): 9 s (676 k-points, 2 steps) and 11 s (300 k-points, 7 steps) on 16 vCPUs (AMD EPYC).", "r²SCAN+rVV10 single point with band energies (10 atoms, 363 k-points, bands at 124 k-points): 9 s on 16 vCPUs (AMD EPYC).", "r²SCAN+rVV10 single point with density of states (10 atoms, 128 k-points, 1,024-point k-mesh for the density of states): 20 s on 4 vCPUs (AMD EPYC).", "r²SCAN+rVV10+SOC single point with density of states (10 atoms, 128 k-points, 1,024-point k-mesh for the density of states): 26 s on 16 vCPUs (AMD EPYC).", "Together these used 20 vCPU-minutes."]}}